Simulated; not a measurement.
{"formula": "K4Ac3US8", "space_group": "R-3m", "property": "Bader charges", "method": {"name": "r²SCAN+rVV10, with Bader's analysis of the density", "program": "our DFT code", "known_error": "In our tests on over 100 crystals, our DFT code's and VASP's mean charges of an element differed by 0.01 e in the median, and by about 0.3 e at most, in perchlorates, where our DFT code's match a calculation with all the electrons."}, "notes": ["A Bader charge is not an oxidation state: in a salt it's usually smaller, and in an alloy it also counts how the atoms share the space.", "Our own script averages the atoms' charges, and gives any maximum of the density on a bond between two like atoms of a non-metal or metalloid to those atoms.", "The values leave out spin–orbit coupling.", "The remaining notes are on the crystal's structure and ground state.", "A partly filled 5f shell has several states in r²SCAN, and a calculation can end in one that is up to 0.1 eV per atom above the lowest, with another gap and another ranking of the magnetic orders.", "The ground state's moments on uranium are the spins alone, without the orbital moments that spin–orbit coupling brings. The real moments on uranium, and their order, may be quite different, or they may vanish.", "r²SCAN puts the filled 5f levels of uranium too high and the empty ones too low, so the real gap may be much wider than r²SCAN's.", "With spin–orbit coupling a gap in r²SCAN+rVV10 is usually too narrow, so it needn't be nearer the real one than the gap without.", "r²SCAN+rVV10 can choose the wrong magnetic order, or give one to a crystal that really has none."], "caution": "The crystal's structure or ground state is in some doubt; see the notes after the results.", "values": {"mean_charges_e": {"K": 0.81, "Ac": 2.04, "U": 1.96, "S": -1.42}, "mean_basin_volumes_Å3": {"K": 21.6, "Ac": 25.0, "U": 22.4, "S": 36.6}}, "structure": {"cell": {"a": 8.691, "c": 21.868}, "sites": [["K", "3a", 0, 0, 0], ["K", "9e", 0.5, 0, 0], ["Ac", "9d", 0.5, 0, 0.5], ["U", "3b", 0, 0, 0.5], ["S", "6c", 0, 0, 0.2404], ["S", "18h", 0.1605, 0.8395, 0.5714]], "relaxed_in": "r²SCAN+rVV10", "starting_structure": "a calculated one from the Alexandria database"}, "ground_state": {"method": "r²SCAN+rVV10", "program": "our DFT code", "energy_above_hull_meV_per_atom": 12, "magnetic_order": "antiferromagnetic", "kind_of_order_is_decided_in_this_method": false}, "notes_on_the_results": {"notes": ["The remaining notes are on the crystal's structure and ground state.", "The magnetic order is undecided, since the lowest states are too close to rank with confidence. The spins lie 8.7 Å or more apart and hardly couple, so they would be paramagnetic at all but the lowest temperatures.", "The gap depends on the order: in r²SCAN+rVV10 and on the same k-points, another state, with a net moment of 3.0 μB per formula unit, has a gap that is 0.09 eV narrower.", "The ground state's band edges weren't searched for again with spin–orbit coupling, so its gap with that may be too wide."]}, "run_times": {"this_property": ["Our DFT code, r²SCAN+rVV10 single point with Bader charges (32 atoms, 54 k-points, spin-polarised): 3.7 min on 16 vCPUs (Intel Xeon)."]}}